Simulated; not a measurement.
{"material": "amorphous SiO₂/largely crystalline HfO₂ with an oxide layer of 75% V and 25% Be", "family": "dipole layers between amorphous silica and largely crystalline hafnia", "design": {"dopant": "Be", "codopant": "V", "share": 75}, "added_cations_1e14_per_cm2": {"Be": 1.81, "V": 5.44}, "method": "Learned potentials made this structure. NEP89 quenched the two films, and PET-MAD relaxed them, and then, with every mass set to 25 u, melted the middle of the stack at 5000 K, held it at 3200 K for 4.5 ps, cooled it to 1400 K in 9 ps and then to 100 K, and relaxed it. r²SCAN at 500 eV (PAW, Γ point, dipole correction) then relaxed it for up to 12 steps, towards 0.12 eV/Å. Atoms tagged 0 stayed where the potentials put them, and those tagged 2 moved as one body. The undoped stacks' and crystalline oxides' values were calculated beforehand in the DFT code, with the same PAW files. A threshold shift is the vacuum step of a blank, which is the same stack with a layer of HfO₂, less this stack's.", "check_against_measurements": "This method missed its check: for six elements, differences between mean shifts were 0.32 V off, where 0.25 was allowed and predicting no change gives 0.44. That supports a large change's direction, and not its size. The other quantities are unchecked. No measured shift was compared for Be. No measured shift was compared for V.", "limits": "There is no silicon channel, gate metal or fixed charge, and the layer was put at the interface by hand. The potentials have no explicit long-range electrostatics. PET-MAD's energies favour large dipoles more than r²SCAN's do, so it probably exaggerates differences between layers. The slab's free faces can set its gap. The melt's height is fixed by an assumed volume for each oxide, which the added thickness mostly repeats.", "note": "This is one small glass. Its step scatters from glass to glass by 0.6 to 1.2 V, depending on the layer, so only the mean of many is a prediction. A state's shares are as the DFT code divides it among the atoms, and another division would give other shares.", "zero_of_the_shifts": "The blank only adds HfO₂ to HfO₂, which should shift nothing, yet its vacuum step lies 0.26 ± 0.05 V from that of the stack with no layer, for an unknown cause. So the zero of these shifts is unsure by about that much, and those from the blank were mostly more negative than the measured ones.", "threshold_shift_of_all_cells_V": {"mean": 0.0, "standard_error": 0.072, "cells": 127, "mean_from_the_stack_with_no_layer": 0.265}, "r2SCAN": {"vacuum_step_hafnia_less_silica_eV": -2.438, "slab_gap_eV": 2.156, "highest_filled_state_shares": {"O": 0.94, "Si": 0.03, "Hf": 0.0, "V": 0.01, "Be": 0.02}, "lowest_empty_state_shares": {"O": 0.25, "Si": 0.0, "Hf": 0.03, "V": 0.72, "Be": 0.0}, "threshold_shift_V": 0.494, "largest_force_left_eV_per_angstrom": 0.078, "dopants": {"Be": {"effective_coordination_number": 2.89, "oxygen_bond_angstrom": 1.541, "share_of_its_oxygens_on_Si": 0.33, "share_of_its_oxygens_on_Hf": 0.17}, "V": {"effective_coordination_number": 3.93, "oxygen_bond_angstrom": 1.733, "share_of_its_oxygens_on_Si": 0.04, "share_of_its_oxygens_on_Hf": 0.61}}, "Si_O_Si_bridges": 46, "oxygens_on_one_Si": 4, "O_O_bonds": 0}, "structure_from_the_learned_potentials": {"cell_angstrom": [10.5, 10.5, 30.0], "elements": "O O O O O Si Si O Si Si Si Si O O O O O O Si O O O Si O Si Si O Si Si O O O O O O Si O O O O Si O O O O Si Si Si O O O Si Si Si O O O O O O O Si O O O Si O O Si Si O O Hf Hf O Hf Hf O Hf O O O O O Hf O O O O Hf O O Hf Hf Hf Hf Hf O Hf O O Hf Hf O O O O O O O O Hf O O Hf O Hf O O O O O Hf O O Hf O O O O O Hf O O O O Hf O Hf O O O Hf O O O O V O O V O V V O V Be O O O V O O O O O Be O O", "tags": "1110001010101101001111000100110001011100111010110101001111011100011100002121211222111211111221211111222121112222222222212111111221222111211212221111111111111111111111111", "positions_angstrom": [[7.583, 0.74, 10.182], [1.164, 7.966, 9.804], [10.424, 7.825, 12.633], [3.056, 2.138, 5.556], [9.836, 2.84, 7.848], [6.588, 8.017, 8.805], [9.187, 7.968, 11.587], [6.633, 6.939, 7.601], [2.732, 8.237, 9.551], [5.746, 5.693, 7.113], [5.886, 3.763, 11.558], [9.728, 3.36, 6.294], [9.268, 9.393, 10.791], [3.885, 1.629, 13.5], [7.892, 8.933, 8.651], [2.763, 0.6, 11.379], [4.562, 0.267, 6.723], [6.863, 2.815, 7.789], [6.476, 6.815, 11.719], [2.027, 2.937, 12.154], [6.951, 2.671, 12.103], [6.308, 7.365, 10.22], [1.737, 2.535, 6.389], [1.404, 1.349, 7.466], [3.181, 6.99, 6.969], [0.444, 6.528, 10.088], [0.522, 5.616, 8.798], [4.098, 9.515, 7.59], [9.527, 1.043, 13.413], [3.971, 9.496, 13.153], [2.936, 9.624, 8.741], [5.341, 8.984, 8.479], [10.031, 4.957, 6.419], [0.262, 0.985, 12.369], [1.696, 6.51, 6.568], [1.433, 1.578, 11.421], [3.577, 8.226, 10.898], [2.528, 7.368, 13.141], [3.284, 7.019, 8.603], [5.412, 4.876, 8.474], [4.037, 0.429, 12.416], [0.725, 1.724, 9.942], [6.607, 5.205, 11.568], [1.871, 3.975, 7.158], [4.508, 3.922, 12.365], [6.883, 3.196, 6.194], [1.076, 6.661, 12.832], [3.327, 3.134, 13.151], [3.531, 8.483, 6.467], [0.913, 5.782, 14.148], [0.426, 2.668, 5.434], [3.824, 8.041, 12.473], [5.512, 3.273, 8.589], [0.095, 1.511, 8.421], [9.396, 6.823, 10.435], [7.767, 7.621, 12.296], [1.154, 5.871, 11.401], [2.936, 6.375, 16.046], [6.562, 4.777, 6.064], [5.526, 0.481, 11.752], [8.122, 0.53, 12.747], [8.572, 10.126, 9.505], [9.449, 0.382, 8.323], [4.343, 6.039, 6.389], [8.344, 2.953, 5.586], [7.033, 1.091, 11.686], [5.482, 3.024, 10.154], [5.184, 7.174, 12.638], [0.892, 5.282, 7.259], [4.426, 1.811, 6.347], [4.299, 2.592, 7.77], [5.72, 2.302, 5.499], [7.286, 1.67, 24.136], [0.106, 2.122, 20.557], [2.034, 0.527, 24.556], [7.443, 7.13, 20.668], [3.786, 1.677, 24.136], [1.702, 6.98, 20.388], [4.861, 0.636, 17.201], [2.03, 5.781, 24.564], [0.283, 2.93, 22.557], [9.034, 8.22, 24.505], [5.585, 9.451, 20.951], [8.335, 9.774, 16.688], [4.003, 2.576, 20.364], [5.538, 0.527, 24.559], [0.042, 3.379, 18.957], [5.926, 7.945, 16.802], [2.139, 9.41, 20.917], [7.059, 10.489, 20.124], [0.399, 5.832, 18.14], [0.281, 5.456, 22.749], [3.781, 6.931, 24.134], [0.204, 8.67, 20.436], [9.034, 9.588, 23.027], [3.355, 4.32, 16.434], [5.301, 5.263, 19.064], [5.964, 1.702, 20.414], [7.392, 3.284, 20.342], [5.394, 6.803, 20.585], [9.031, 5.779, 24.566], [0.283, 1.673, 24.137], [5.535, 9.592, 23.031], [5.238, 4.952, 16.958], [5.533, 5.783, 24.563], [8.859, 9.465, 20.974], [3.214, 9.056, 18.69], [6.762, 3.359, 18.32], [7.286, 0.205, 22.738], [5.533, 2.969, 24.511], [9.034, 2.965, 24.519], [2.033, 9.594, 23.027], [2.03, 8.222, 24.499], [0.282, 8.182, 22.546], [7.284, 6.928, 24.136], [0.282, 0.209, 22.741], [9.033, 4.338, 23.044], [7.293, 2.928, 22.558], [5.53, 8.223, 24.505], [9.504, 6.865, 20.565], [3.784, 8.183, 22.547], [6.318, 10.289, 18.256], [3.9, 7.92, 17.002], [1.783, 4.206, 20.965], [0.072, 8.488, 18.414], [3.58, 7.88, 20.377], [3.14, 3.929, 14.535], [7.288, 8.177, 22.549], [3.782, 5.455, 22.75], [2.136, 1.691, 20.42], [3.787, 0.209, 22.743], [5.533, 4.343, 23.041], [2.035, 2.968, 24.511], [1.614, 3.289, 16.768], [9.252, 4.088, 20.968], [0.67, 7.584, 16.012], [0.282, 6.93, 24.133], [5.472, 4.1, 20.888], [0.403, 5.375, 20.165], [9.032, 0.522, 24.557], [7.517, 8.403, 19.151], [7.285, 5.455, 22.75], [2.03, 4.341, 23.04], [3.785, 2.93, 22.554], [9.807, 1.654, 16.92], [7.322, 5.394, 19.664], [3.935, 6.713, 18.634], [2.234, 0.192, 19.15], [1.78, 0.51, 17.672], [6.606, 1.567, 16.388], [8.723, 4.042, 14.665], [9.311, 2.644, 13.818], [7.424, 8.558, 17.394], [0.001, 3.139, 17.203], [8.504, 7.179, 17.061], [10.267, 7.217, 17.362], [9.347, 0.343, 16.112], [4.005, 9.728, 16.202], [8.71, 5.311, 13.745], [4.483, 2.592, 16.569], [6.242, 3.19, 16.662], [3.923, 1.046, 18.959], [7.06, 3.89, 15.279], [9.621, 4.292, 16.224], [3.798, 3.899, 18.902], [9.829, 0.215, 14.722], [1.578, 6.54, 15.27], [0.382, 0.223, 19.771], [8.58, 1.609, 20.243]]}, "structure_after_r2SCAN": {"cell_angstrom": [10.5, 10.5, 30.0], "elements": "O O O O O Si Si O Si Si Si Si O O O O O O Si O O O Si O Si Si O Si Si O O O O O O Si O O O O Si O O O O Si Si Si O O O Si Si Si O O O O O O O Si O O O Si O O Si Si O O Hf Hf O Hf Hf O Hf O O O O O Hf O O O O Hf O O Hf Hf Hf Hf Hf O Hf O O Hf Hf O O O O O O O O Hf O O Hf O Hf O O O O O Hf O O Hf O O O O O Hf O O O O Hf O Hf O O O Hf O O O O V O O V O V V O V Be O O O V O O O O O Be O O", "tags": "1110001010101101001111000100110001011100111010110101001111011100011100002121211222111211111221211111222121112222222222212111111221222111211212221111111111111111111111111", "positions_angstrom": [[7.538, 0.74, 10.148], [1.136, 7.99, 9.767], [10.428, 7.803, 12.606], [3.056, 2.138, 5.556], [9.836, 2.84, 7.848], [6.588, 8.017, 8.805], [9.17, 7.942, 11.581], [6.633, 6.939, 7.601], [2.714, 8.234, 9.541], [5.746, 5.693, 7.113], [5.774, 3.723, 11.582], [9.728, 3.36, 6.294], [9.218, 9.382, 10.805], [3.851, 1.54, 13.438], [7.892, 8.933, 8.651], [2.62, 0.469, 11.406], [4.562, 0.267, 6.723], [6.863, 2.815, 7.789], [6.463, 6.77, 11.716], [1.922, 2.82, 12.163], [6.801, 2.591, 12.139], [6.332, 7.358, 10.227], [1.737, 2.535, 6.389], [1.404, 1.349, 7.466], [3.181, 6.99, 6.969], [0.437, 6.547, 10.063], [0.522, 5.616, 8.798], [4.098, 9.515, 7.59], [9.344, 0.819, 13.422], [3.936, 9.432, 13.153], [2.936, 9.624, 8.741], [5.341, 8.984, 8.479], [10.031, 4.957, 6.419], [0.133, 0.882, 12.433], [1.696, 6.51, 6.568], [1.304, 1.464, 11.461], [3.527, 8.188, 10.91], [2.525, 7.264, 13.169], [3.284, 7.019, 8.603], [5.412, 4.876, 8.474], [3.952, 0.334, 12.363], [0.642, 1.662, 9.976], [6.526, 5.15, 11.584], [1.871, 3.975, 7.158], [4.391, 3.879, 12.403], [6.883, 3.196, 6.194], [1.062, 6.616, 12.797], [3.223, 3.018, 13.139], [3.531, 8.483, 6.467], [0.77, 5.63, 14.001], [0.426, 2.668, 5.434], [3.792, 7.972, 12.476], [5.512, 3.273, 8.589], [0.095, 1.511, 8.421], [9.387, 6.816, 10.418], [7.776, 7.529, 12.316], [1.175, 5.881, 11.346], [2.474, 5.947, 16.177], [6.562, 4.777, 6.064], [5.402, 0.407, 11.62], [7.944, 0.402, 12.697], [8.56, 10.131, 9.498], [9.449, 0.382, 8.323], [4.343, 6.039, 6.389], [8.344, 2.953, 5.586], [6.905, 1.033, 11.63], [5.414, 3.02, 10.156], [5.172, 7.14, 12.627], [0.892, 5.282, 7.259], [4.426, 1.811, 6.347], [4.299, 2.592, 7.77], [5.72, 2.302, 5.499], [6.779, 1.035, 24.222], [-0.381, 1.541, 20.628], [1.526, -0.108, 24.641], [6.953, 6.607, 20.723], [3.279, 1.042, 24.221], [1.225, 6.38, 20.463], [4.445, 0.194, 17.238], [1.524, 5.145, 24.649], [-0.224, 2.295, 22.642], [8.526, 7.585, 24.59], [5.109, 8.852, 21.014], [7.959, 9.264, 16.658], [3.493, 2.012, 20.4], [5.031, -0.109, 24.644], [-0.403, 2.792, 19.008], [5.51, 7.522, 16.772], [1.642, 8.813, 21.005], [6.574, 9.915, 20.175], [-0.061, 5.275, 18.249], [-0.226, 4.82, 22.834], [3.274, 6.295, 24.219], [-0.292, 8.066, 20.519], [8.527, 8.953, 23.112], [2.96, 3.88, 16.496], [4.846, 4.716, 19.17], [5.455, 1.116, 20.454], [6.892, 2.693, 20.417], [4.907, 6.215, 20.711], [8.524, 5.143, 24.652], [-0.224, 1.038, 24.222], [5.028, 8.956, 23.116], [4.834, 4.47, 17.062], [5.026, 5.147, 24.648], [8.337, 8.818, 21.049], [2.715, 8.513, 18.788], [6.298, 2.799, 18.394], [6.779, -0.43, 22.824], [5.026, 2.334, 24.596], [8.527, 2.33, 24.604], [1.526, 8.959, 23.112], [1.523, 7.586, 24.585], [-0.224, 7.546, 22.632], [6.777, 6.292, 24.221], [-0.224, -0.427, 22.826], [8.526, 3.702, 23.129], [6.786, 2.293, 22.643], [5.023, 7.588, 24.591], [9.008, 6.263, 20.636], [3.277, 7.547, 22.632], [5.908, 9.804, 18.272], [3.483, 7.462, 17.086], [1.268, 3.579, 21.048], [-0.429, 7.91, 18.508], [3.096, 7.299, 20.456], [2.919, 3.679, 14.575], [6.781, 7.542, 22.634], [3.275, 4.82, 22.836], [1.645, 1.098, 20.484], [3.28, -0.427, 22.828], [5.026, 3.708, 23.126], [1.528, 2.333, 24.596], [1.226, 2.784, 16.792], [8.77, 3.467, 21.04], [0.127, 7.013, 16.088], [-0.225, 6.294, 24.218], [4.98, 3.501, 20.974], [-0.092, 4.78, 20.248], [8.525, -0.113, 24.642], [7.001, 7.853, 19.171], [6.778, 4.819, 22.835], [1.524, 3.706, 23.125], [3.278, 2.295, 22.639], [9.379, 1.18, 16.906], [6.84, 4.829, 19.769], [3.558, 6.23, 18.697], [1.723, -0.39, 19.222], [1.209, -0.096, 17.761], [6.173, 1.114, 16.37], [8.367, 3.7, 14.78], [9.108, 2.387, 13.932], [6.998, 8.086, 17.399], [-0.389, 2.634, 17.243], [8.015, 6.64, 17.138], [9.769, 6.636, 17.454], [8.96, -0.138, 16.058], [3.528, 9.28, 16.32], [8.411, 5.034, 13.956], [4.065, 2.136, 16.603], [5.838, 2.729, 16.71], [3.409, 0.534, 18.947], [6.703, 3.477, 15.381], [9.262, 3.878, 16.343], [3.319, 3.384, 18.973], [9.514, -0.128, 14.68], [1.174, 6.142, 15.328], [-0.116, -0.374, 19.88], [8.082, 1.01, 20.329]]}, "run_times": ["melt and quench of 2 cells with the learned potential PET-MAD, 64 runs (169 atoms): 3,076 to 5,686 s each on 4 vCPUs (AMD EPYC, Intel Xeon).", "r²SCAN relaxation, 127 runs (169 atoms): 107 to 1,197 s each on 16 vCPUs (AMD EPYC, Intel Xeon).", "HSE06 single point, 4 runs (169 atoms): 589 to 665 s each on 16 vCPUs (AMD EPYC)."]}